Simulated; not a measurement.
{"title": "Infrared bands before and after a step. NH₃(g) → NH₂* + H*, at neighbouring atoms of two dimers in one row (bare Ge and bare Ge) on Si(001)-2×1", "sort": "dissociative adsorption", "process": "epitaxy on Si from the vapour, or its doping, pretreatment or contamination", "equation": "NH₃(g) → NH₂* + H*", "surface": "Si(001)-2×1: rows of dimers, eight to a cell. It is clean. The site is neighbouring atoms of two dimers in one row (Ge and Ge), which are bare. In the equation, * marks a group on the surface.", "molecules": ["ammonia"], "series": [{"series": "dissociative adsorption, as the reaction changes (crystal: Si; face: (001)-2×1; cover of the other sites: none; at neighbouring atoms of two dimers in one row (bare Ge and bare Ge))", "what_changes": "the reaction", "here": "NH₃(g) → NH₂* + H*"}, {"series": "dissociative adsorption, as the site's atoms change (reaction: NH₃(g) → NH₂* + H*; crystal: Si; face: (001)-2×1; cover of the other sites: none; site: neighbouring atoms of two dimers in one row)", "what_changes": "the site's atoms", "here": "at neighbouring atoms of two dimers in one row (bare Ge and bare Ge)"}, {"series": "dissociative adsorption, as the site changes (reaction: NH₃(g) → NH₂* + H*; crystal: Si; face: (001)-2×1; cover of the other sites: none; site's atoms: Ge and Ge)", "what_changes": "the site", "here": "at neighbouring atoms of two dimers in one row (bare Ge and bare Ge)"}], "method": {"structures": "The slab has 7 atomic layers, and was built at the bulk's r²SCAN+rVV10 lattice constants. Its lowest two layers are held, as is the underside's ending of H. The top's reconstruction and cover were chosen, and weren't tested against others. A learned potential (or in a few steps a rule) proposed the step's product, and r²SCAN+rVV10 in our DFT code relaxed it and the surface before the step. Lower forms may exist. The periodic cell is 15.37 by 15.37 Å at 90°, with about 10 Å of vacuum along z. For this record each method relaxed all but the 64 held atoms again, in that same cell, by our quasi-Newton optimiser on VASP's forces, to 0.015 eV/Å unless a doubt says otherwise.", "dft": "Plane-wave PAW DFT in VASP 6.6.1, with a cutoff of 520 eV, the single k-point (0.25, 0.25), Gaussian smearing of 0.02 eV, a dipole correction, and no spin unless a note says so. A value is r²SCAN+rVV10's unless it names another method.", "vibrations": "Each method's force constants are from central differences of its forces, at ±0.03 Å, or ±0.015 Å for an H on C, N, O, F or another H. Only the atoms whose positions are listed move: the added and the reacting groups, some other groups whose bond to H the step stretches, shortens or turns, and some of the atoms that hold them. The others are held in place, and atoms that a translation of the slab relates share their constants.", "bands": "A band gathers nearby modes with one assignment, and gives their summed intensity and their mean wavenumber, weighted by the intensities of r²SCAN+rVV10's modes. Another method's modes, and those with every moving H replaced by D, are matched by overlap, and left out where that is poor. Modes under 300 cm⁻¹ aren't given, nor the slab's own, nor most that are dark because like groups move out of phase. A band's coupling is the kinetic energy that the held neighbours would have as free masses, as a share of its own. It's stated from 4%, where the band is less sure, and the band is left out from 8%, or from 30% for a ligand's own motion. Some that are given still lie among the slab's own phonons, and would mix with them.", "assignments": "Our code makes the assignments, by each bond's share of the potential energy and the bends' kinetic energies. Shares are rough for bends, and for bonds in a ring or a bridge, so a name with a share under half is unsure too. “On” lists a group's bonded neighbours, and a dash says nothing of a bond's order. Symmetric and antisymmetric compare a bridge's bonds to like atoms, and otherwise the like bonds of the atom that is named first. A force constant is the Cartesian one between the bond's two atoms, along the bond, and not a valence one.", "intensities": "An intensity is the usual double-harmonic one, per mole of cells, for only the named directions of the field. The normal one is from the slope of the whole cell's dipole, so it includes the slab's screening, and is that for a field in the vacuum. That slope is found from the forces in fields of ±0.1 V/Å. The in-plane one sums both directions, from PBEsol's Born charges by perturbation theory, with no dipole correction. These are rough on so few k-points, and what their sum misses zero by is taken off the slab's own heavy atoms. ", "anharmonicity": "“With anharmonicity” is an estimate for stretches of H, which takes each bond as a Morse oscillator whose exponent is from DFT's forces at ±0.06 Å, with one exponent for all of a carbon's H. It's rough for hydrogen-bonded groups."}, "known_errors": ["Against 31 measured bands of groups on semiconductors, r²SCAN+rVV10's wavenumbers (with anharmonicity for stretches of H, and otherwise harmonic) are a median 0.6% off, or 12 cm⁻¹, with 12 too high. 30 are within 6%, and the worst is 7% off. Of 23 differences of 20 cm⁻¹ or more between like bands, 23 have the right sign, and their median error is 30%. That passed our marks, which were a median of 2.5%, nine in ten within 6%, four signs in five, and differences to 50%.", "Intensities weren't checked on surfaces. In 21 measured bands of 8 small gases, r²SCAN+rVV10's are a median 18% off, and lie between 0.7 and 1.6 times the measured ones, which are themselves unsure by 10 to 20%.", "On 10 structures, letting one more shell of atoms move moved the bands above 1200 cm⁻¹ by a median of under 0.1% (at most 0.9%), and moved or split the lower ones by a median 0.7% (at most 7.4%). The former's intensities of over 10 km/mol changed by a median of under 1% (at most 87%).", "On 10 structures, a cutoff of 800 eV with finer grids (or on a metal a finer k-mesh and semicore shells) moved the bands above 1200 cm⁻¹ by a median 0.4% (at most 0.9%), and moved or split the lower ones by a median 0.2% (at most 2.1%). The former's intensities of over 10 km/mol changed by a median 3% (at most 25%).", "Wavenumbers are unscaled, and are for this one structure at rest, with its periodic images moving in phase. Overtones, Fermi resonances, line widths, temperature, other conformers and sites, and coupling to groups that are held are all left out."], "after_the_step": {"moving_atoms": "Ge₂NH₃", "modes_given": "9 of 18", "bands": [{"assignment": "antisymmetric N–H stretch of NH₂ on Ge", "at": "N145", "modes": 1, "harmonic_per_cm": {"r²SCAN+rVV10": 3549, "rev-vdW-DF2": 3439, "PBEsol": 3475}, "with_anharmonicity_per_cm": 3389, "harmonic_with_D_per_cm": 2615, "normal_intensity_km_per_mol": {"r²SCAN+rVV10": 2.2, "rev-vdW-DF2": 2.2, "PBEsol": 2.7}, "in_plane_intensity_km_per_mol": {"PBEsol": 49}, "bond_Å": {"r²SCAN+rVV10": 1.016, "rev-vdW-DF2": 1.025, "PBEsol": 1.025}, "force_constant_eV_per_Å2": 40.9}, {"assignment": "symmetric N–H stretch of NH₂ on Ge", "at": "N145", "modes": 1, "harmonic_per_cm": {"r²SCAN+rVV10": 3452, "rev-vdW-DF2": 3344, "PBEsol": 3375}, "with_anharmonicity_per_cm": 3292, "harmonic_with_D_per_cm": 2494, "normal_intensity_km_per_mol": {"r²SCAN+rVV10": 2.3, "rev-vdW-DF2": 1.6, "PBEsol": 2.7}, "in_plane_intensity_km_per_mol": {"PBEsol": 34}, "bond_Å": {"r²SCAN+rVV10": 1.016, "rev-vdW-DF2": 1.026, "PBEsol": 1.025}, "force_constant_eV_per_Å2": 40.9}, {"assignment": "Ge–H stretch of GeH on three Si", "at": "Ge15", "modes": 1, "harmonic_per_cm": {"r²SCAN+rVV10": 2104, "rev-vdW-DF2": 2013, "PBEsol": 2039}, "with_anharmonicity_per_cm": 2024, "harmonic_with_D_per_cm": 1498, "normal_intensity_km_per_mol": {"r²SCAN+rVV10": 15, "rev-vdW-DF2": 15, "PBEsol": 13}, "in_plane_intensity_km_per_mol": {"PBEsol": 8.9}, "bond_Å": {"r²SCAN+rVV10": 1.532, "rev-vdW-DF2": 1.546, "PBEsol": 1.54}, "force_constant_eV_per_Å2": 15.7}, {"assignment": "scissor of NH₂ on Ge", "at": "N145", "modes": 1, "harmonic_per_cm": {"r²SCAN+rVV10": 1554, "rev-vdW-DF2": 1511, "PBEsol": 1488}, "harmonic_with_D_per_cm": 1147, "normal_intensity_km_per_mol": {"r²SCAN+rVV10": 6.3, "rev-vdW-DF2": 5.3, "PBEsol": 7.1}, "in_plane_intensity_km_per_mol": {"PBEsol": 1.9}}, {"assignment": "rock of NH₂ on Ge", "at": "N145", "modes": 1, "harmonic_per_cm": {"r²SCAN+rVV10": 891, "rev-vdW-DF2": 862, "PBEsol": 857}, "harmonic_with_D_per_cm": 659, "normal_intensity_km_per_mol": {"r²SCAN+rVV10": 0.7, "rev-vdW-DF2": 0.7, "PBEsol": 0.8}, "in_plane_intensity_km_per_mol": {"PBEsol": 61}}, {"assignment": "wag of NH₂ on Ge", "at": "N145", "share_percent": 53, "mixed_with": "Ge–N stretch of NH₂ on Ge (39%)", "modes": 1, "harmonic_per_cm": {"r²SCAN+rVV10": 681, "rev-vdW-DF2": 658, "PBEsol": 658}, "normal_intensity_km_per_mol": {"r²SCAN+rVV10": 3.3, "rev-vdW-DF2": 4.8, "PBEsol": 1.4}, "in_plane_intensity_km_per_mol": {"PBEsol": 74}}, {"assignment": "Ge–N stretch of NH₂ on Ge", "at": "N145", "share_percent": 61, "mixed_with": "wag of NH₂ on Ge (33%)", "modes": 1, "harmonic_per_cm": {"r²SCAN+rVV10": 574, "rev-vdW-DF2": 546, "PBEsol": 548}, "normal_intensity_km_per_mol": {"r²SCAN+rVV10": 46, "rev-vdW-DF2": 41, "PBEsol": 48}, "in_plane_intensity_km_per_mol": {"PBEsol": 61}, "bond_Å": {"r²SCAN+rVV10": 1.865, "rev-vdW-DF2": 1.88, "PBEsol": 1.864}, "force_constant_eV_per_Å2": 15.7}, {"assignment": "bend of GeH on three Si", "at": "Ge15", "modes": 2, "harmonic_per_cm": {"r²SCAN+rVV10": 556, "rev-vdW-DF2": 528, "PBEsol": 528}, "range_per_cm": [544, 558], "harmonic_with_D_per_cm": 396, "normal_intensity_km_per_mol": {"r²SCAN+rVV10": 0.2, "rev-vdW-DF2": 0.2, "PBEsol": 0.2}, "in_plane_intensity_km_per_mol": {"PBEsol": 790}}], "agreement": "rev-vdW-DF2's wavenumbers lie a mean 3.7% below r²SCAN+rVV10's, and it agrees on the order of 3 of 3 pairs of bands 20 to 200 cm⁻¹ apart. PBEsol's wavenumbers lie a mean 3.6% below r²SCAN+rVV10's, and it agrees on the order of 3 of 3 pairs of bands 20 to 200 cm⁻¹ apart.", "positions_Å": "Ge11 8.46 7.67 13.81; Ge15 8.37 11.53 13.74; N145 7.75 7.86 15.52; H146 8.01 11.59 15.22; H147 8.18 7.21 16.18; H148 6.75 7.70 15.54"}, "difference_spectrum": {"about": "r²SCAN+rVV10's harmonic spectrum of the moving groups alone, after the step less before, for a field along the normal, with Gaussian lines 20 cm⁻¹ wide at half height. These are its largest peaks above 960 cm⁻¹ that come from the bands given, each as the km/mol of one line of the same height. A band that only shifts makes a loss beside a gain, though one of the two can be too low or too weak to be listed. Gases aren't included. Nor are any groups that were held, whose intensities can change by as much or more, as an adsorbate screens or turns them.", "peaks": [{"per_cm": 3549, "gain": 2.2, "mostly": "antisymmetric N–H stretch of NH₂ on Ge"}, {"per_cm": 3452, "gain": 2.3, "mostly": "symmetric N–H stretch of NH₂ on Ge"}, {"per_cm": 2104, "gain": 15, "mostly": "Ge–H stretch of GeH on three Si"}, {"per_cm": 1554, "gain": 6.3, "mostly": "scissor of NH₂ on Ge"}]}, "notes": ["No bands were calculated before the step, where the reacting site has only bare atoms."], "run_times": ["r²SCAN+rVV10 relaxation in VASP, after a rough warm-up in PBEsol (148 atoms): 1,854 s on 32 vCPUs (AMD EPYC).", "r²SCAN+rVV10 force constants and dipole derivatives by finite differences in VASP, after a rough warm-up in PBEsol, 2 runs (148 atoms): 5,168 to 8,550 s each on 32 vCPUs (AMD EPYC).", "r²SCAN+rVV10 forces in two fields along the normal in VASP, after a rough warm-up in PBEsol (148 atoms): 852 s on 32 vCPUs (AMD EPYC).", "rev-vdW-DF2 relaxation in VASP, after a rough warm-up in PBEsol (148 atoms): 1,585 s on 16 vCPUs (AMD EPYC).", "rev-vdW-DF2 force constants and dipole derivatives by finite differences in VASP, after a rough warm-up in PBEsol (148 atoms): 24,285 s on 16 vCPUs (AMD EPYC).", "rev-vdW-DF2 forces in two fields along the normal in VASP, after a rough warm-up in PBEsol (148 atoms): 926 s on 16 vCPUs (AMD EPYC).", "PBEsol relaxation in VASP, after a rough warm-up in PBEsol (148 atoms): 1,107 s on 16 vCPUs (AMD EPYC).", "PBEsol force constants and dipole derivatives by finite differences in VASP, after a rough warm-up in PBEsol (148 atoms): 6,747 s on 16 vCPUs (AMD EPYC).", "PBEsol Born charges by perturbation theory in VASP, after a rough warm-up in PBEsol (148 atoms): 3,393 s on 16 vCPUs (AMD EPYC).", "PBEsol forces in two fields along the normal in VASP, after a rough warm-up in PBEsol (148 atoms): 1,972 s on 16 vCPUs (AMD EPYC)."]}